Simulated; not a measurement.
{"formula": "Fr3K(TeO3)2", "space_group": "P-3m1", "property": "spin–orbit splittings at the band edges", "method": {"name": "r²SCAN with spin–orbit coupling", "program": "dft", "known_error": "In our tests on 11 semiconductors with no atom heavier than tellurium, r²SCAN's split-off energies were typically 5% under the measured ones (in Carrier and Wei, arXiv:cond-mat/0403409), while its gaps are usually too narrow, and its spin splittings have had only one test against measurement (Sakano et al., arXiv:1205.3005)."}, "notes": ["The bands, and so the gap, were made self-consistent with spin–orbit coupling, with no atom moved.", "The crystal has an inversion, which with time reversal keeps every level twofold, so no band's spins are split.", "Coordinates of k are in the reciprocal axes of the conventional cell.", "The remaining notes are on the crystal's structure and ground state.", "Nearly all the compounds of Fr from which the hull is built are copies of like elements' compounds, so a missing competing phase is likelier than usual.", "The gap in r²SCAN+rVV10 is typically 20 to 30% too narrow, by our tests."], "structure": {"cell": {"a": 6.596, "c": 7.984}, "sites": [["Fr", "1a", 0, 0, 0], ["Fr", "2d", "1/3", "2/3", 0.3522], ["K", "1b", 0, 0, 0.5], ["Te", "2d", "1/3", "2/3", 0.817], ["O", "6i", 0.1882, 0.8118, 0.7121]], "relaxed_in": "r²SCAN+rVV10", "starting_structure": "a guess, made by putting other elements into another crystal's structure, with its cell estimated from like compounds, by learned potentials and a fit to DFT's volumes"}, "values": {"r²SCAN_gap_without_the_coupling_eV": 3.75, "r²SCAN_gap_with_the_coupling_eV": 3.71, "valence_top_at": "near k = (0, 0.32, 0.47)", "conduction_bottom_at": "K", "valence_spin_splitting_meV": 0, "valence_spin_splitting_coefficient_α_eV_Å": 0, "conduction_spin_splitting_meV": 0, "conduction_spin_splitting_coefficient_α_eV_Å": 0}, "ground_state": {"method": "r²SCAN+rVV10", "program": "dft", "energy_above_hull_meV_per_atom": 0, "magnetic_order": "none"}, "notes_on_the_results": {"notes": ["Without the coupling, neither edge is a threefold level that lies clear of the other bands, so no split-off energy is given."]}, "run_times": {"this_property": ["r²SCAN single point, 2 runs (12 atoms): 12 s (36 k-points) and 23 s (144 k-points) on 4 vCPUs (Intel Xeon).", "r²SCAN single point with band energies, 3 runs (12 atoms, 36 k-points): from 35 s (bands at 26 k-points) to 43 s (bands at 55 k-points) on 4 vCPUs (Intel Xeon), summing to 2.0 min.", "r²SCAN+SOC single point with band energies (12 atoms, 36 k-points, with a search for the band edges over many further k-points): 3.4 min on 16 vCPUs (AMD EPYC).", "Together these used 64 vCPU-minutes."]}}